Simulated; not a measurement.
{"formula": "NaCaPO4", "space_group": "Cmcm", "property": "relaxed structure and formation energy", "method": {"name": "r²SCAN", "program": "dft", "known_error": "On oxides and halides in our tests, it missed measured formation enthalpies by 0.07 eV per atom and volumes by 1% on average. Its competing phases and elements may have used any of our builds. Put on one zero, their energies agreed within 0.13 meV per atom in nine of ten, but about one magnetic run in fifty ended in another state."}, "notes": ["A learned potential took the relaxation's first steps, and DFT finished it. No distortion of lower symmetry was looked for, except any that an order of spins or orbitals brings, so the crystal may be unstable against one.", "The hull is built from a list of measured and predicted phases of these elements, in the same method. Most of those were relaxed by a learned potential and then loosely by DFT, which in a few left the potential's cell as it was.", "A label such as O1 counts that element's sites, in the structure's order.", "The formation energy is relative to bcc Na, fcc Ca, black P (measured enthalpies usually start from red P or else from white P, which lies higher) and O₂ molecules.", "The gap in r²SCAN is typically 20 to 30% too narrow, by our tests."], "values": {"formation_energy_eV_per_atom": -2.862, "energy_above_hull_meV_per_atom": 11, "cohesive_energy_eV_per_atom": 5.42, "band_gap_eV": 5.57, "gap_is_direct": true, "least_direct_gap_eV": 5.57, "density_g_per_cm3": 2.99, "volume_Å3_per_atom": 12.55, "magnetic_order": "none", "dimensions_of_bonding": 3, "is_polar": false, "nearest_neighbours_Å": {"P–O": 1.53, "Ca–O": 2.3, "Na–O": 2.35}, "neighbours": {"Na": "6 O (2 at 2.35, 2 at 2.42 and 2 at 2.84 Å) [4 more O at 3.12 Å]", "Ca": "6 O (2 at 2.30 and 4 at 2.38 Å) [CaO₆ octahedron, angles 80 to 100°]", "P": "4 O (2 at 1.53 and 2 at 1.56 Å)", "O1": "1 P at 1.53 Å, 1 Ca at 2.30 Å and 1 Na at 2.35 Å", "O2": "1 P at 1.56 Å, 2 Ca at 2.38 Å and 2 Na at 2.42 and 2.84 Å"}, "shortest_distances_of_other_pairs_Å": {"Na–P": 2.99, "Na–Ca": 3.32, "Ca–Ca": 3.53}, "lowest_mixture_of_other_formulas": [{"formula": "Ca3(PO4)2", "space_group": "R3", "share_of_atoms": 0.619, "formation_energy_eV_per_atom": -3.138, "structure_is_from": "the Materials Project"}, {"formula": "Na3PO4", "space_group": "P-42_1c", "share_of_atoms": 0.381, "formation_energy_eV_per_atom": -2.371, "structure_is_from": "the Materials Project"}], "energy_above_that_mixture_meV_per_atom": -16}, "measured": ["Measured on NaCaPO4 (buchwaldite): density 3.21 g/cm³.", "Measured on NaCaPO4 (buchwaldite, Pmn21): density 3.21 g/cm³ (calculated from X-ray cell).", "Measured on CaNaPO4 (beta, orthorhombic low-temperature phase, Pna21): formation enthalpy -2018 kJ/mol (powder, 298.15 K, acid-solution calorimetry in 5 N HCl).", "Measured on NaCaPO4 (phase not stated): formation enthalpy -2004.1 kJ/mol (298 K).", "Measured on NaCaPO4 (Pna21): volume 12.04 Å³/atom (diffraction)."], "structure": {"cell": {"a": 5.583, "b": 8.907, "c": 7.068}, "sites": [["Na", "4c", 0, 0.3157, 0.25], ["Ca", "4a", 0, 0, 0], ["P", "4c", 0, 0.6511, 0.25], ["O", "8f", 0, 0.2515, 0.5722], ["O", "8g", 0.2257, 0.5473, 0.25]], "relaxed_in": "r²SCAN", "before_relaxation": {"source": "a calculated one from the Open Quantum Materials Database", "space_group": "Cmcm", "cell": {"a": 5.562, "b": 8.878, "c": 7.03}, "sites": [["Na", "4c", 0, 0.3156, 0.25], ["Ca", "4a", 0, 0, 0], ["P", "4c", 0, 0.6504, 0.25], ["O", "8f", 0, 0.2515, 0.5702], ["O", "8g", 0.2272, 0.5456, 0.25]]}}, "notes_on_the_results": {"notes": ["Through its 6 O, Na shares faces with 2 Ca, an edge with 1 P, and corners with 4 Na (Na–O–Na 179°), 4 Ca and 4 P. Through its 6 O, Ca shares faces with 2 Na, edges with 2 Ca, and corners with 4 Na and 6 P. Through its 4 O, P shares an edge with 1 Na, and corners with 4 Na and 6 Ca.", "The crystal lies 11 meV per atom above another structure of this formula, one from the Materials Project in space group Pna2_1. That structure has a formation energy of −2.873 eV per atom and 11.9 Å³ per atom, and is listed with 84 atoms in its primitive cell. On its own mesh of k-points, that structure's gap is 5.9 eV in r²SCAN. The Materials Project or the COD lists a sample in that space group.", "No moments survive from a start with parallel spins.", "The band gap is direct, at Γ."]}, "run_times": {"relaxation_and_ground_state": ["The learned potential PET-MAD, first guess at the structure, which DFT may not use (14 atoms): 9 s on 4 vCPUs (Intel Xeon).", "r²SCAN single point, 2 runs (14 atoms): 8 s (60 k-points, spin-polarised) and 12 s (240 k-points) on 4 vCPUs (Intel Xeon).", "r²SCAN relaxation (14 atoms, 60 k-points, 4 steps): 11 s on 4 vCPUs (Intel Xeon).", "r²SCAN single point with band energies, 2 runs (14 atoms, 60 k-points): 7 s (bands at 4 k-points) and 17 s (bands at 79 k-points) on 4 vCPUs (Intel Xeon).", "Together these used 4.3 vCPU-minutes."]}}